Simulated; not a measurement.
{"formula": "Cu4PtO5", "space_group": "P2/m", "property": "lattice thermal conductivity", "of": {"temperature_K": 600}, "method": {"name": "the phonons' Boltzmann equation with three-phonon, four-phonon and isotope scattering but none by spins, and wave-like tunnelling between branches, on forces from r²SCAN", "program": "The DFT code, phono3py 4.13 and FourPhonon 1.3, with our own scripts for the force constants", "known_error": "In our test of r²SCAN near 300 K on 44 crystals that are bonded in three dimensions, it lay typically 13% above single crystals' measured values and 50% above polycrystals', and one in ten was off by a factor of 2. None of those was a metal or a magnet, or held hydrogen."}, "notes": ["The conductivity is a mean over directions, for the perfect lattice as it is at 0 K, whether or not that survives to this temperature.", "The force constants were fitted to the forces in 36 randomly displaced supercells, with Born charges found by perturbation theory with PBEsol+U, on the crystal as relaxed in that, with a U of 7 eV on Cu.", "The strongest bonds set the cubic forces' share, which says little of a loosely held atom.", "The carriers' medians are weighted by the heat that each mode carries, and that of the free path needn't be the product of the other two. These medians follow whichever modes still carry the heat, so more scattering can raise them.", "Branches are counted from the lowest at each wavevector.", "The phonons' mesh has 297 wavevectors, and a listed mode's share of the heat is that of all its equivalent wavevectors together. The modes nearest Γ also stand for the longer waves that the mesh misses, so their shares, and those of the lowest frequencies, depend on the mesh.", "Tunnelling between branches is in the conductivity, and is left out of the shares of the heat and of the medians.", "This cell is nearly made up of copies of a smaller one, whose branches it folds together, so tunnelling's share isn't settled. In our test, on structures that a learned potential relaxed and with its forces, practically pure MgO, Si and AlN in cells of 16 to 64 atoms got 11 to 25% less conductivity than in their own cells, and up to 22% of it counted as tunnelling, against under 1%.", "The crystal is taken as perfectly ordered, and any mixing of its elements on one kind of site, as in a solid solution, would usually lower the conductivity, and greatly if their masses differ widely.", "An element's sites are numbered in the order in which the structure lists them.", "The heat capacity and the diffusivity too are the vibrations' alone.", "Wavevectors q are in the reciprocal axes of the conventional cell.", "The values leave out spin–orbit coupling.", "The remaining notes are on the crystal's structure and ground state.", "r²SCAN binds monovalent Cu in oxides too weakly against divalent Cu and the metal, by about 0.1 eV for each Cu atom in our test against measurement. So it makes Cu₂O unstable against CuO and Cu, though the real one is stable.", "r²SCAN can choose the wrong magnetic order, or give one to a crystal that really has none."], "caution": "The crystal's structure or ground state is in some doubt; see the notes after the results.", "structure": {"cell": {"a": 4.172, "b": 5.17, "c": 10.552, "beta": 100.32}, "sites": [["Cu", "1a", 0, 0, 0], ["Cu", "1e", 0.5, 0.5, 0], ["Cu", "2m", 0.2013, 0, 0.3955], ["Cu", "2m", 0.4096, 0, 0.8063], ["Cu", "2n", 0.0673, 0.5, 0.1992], ["Pt", "2n", 0.3081, 0.5, 0.6063], ["O", "2k", 0, 0.2434, 0.5], ["O", "4o", 0.2067, 0.2486, 0.9045], ["O", "4o", 0.3814, 0.249, 0.29]], "relaxed_in": "r²SCAN", "starting_structure": "a calculated one from the Materials Project"}, "values": {"conductivity_W_per_m_K": 14, "conductivity_by_axis_W_per_m_K": {"a": 14, "b": 12, "c": 14}, "principal_conductivities_W_per_m_K": [12, 13, 16], "isotopically_pure_conductivity_W_per_m_K": 14, "conductivity_in_100_nm_grains_W_per_m_K": 9.4, "conductivity_by_axis_within_one_100_nm_grain_W_per_m_K": {"a": 9.7, "b": 8.6, "c": 9.5}, "frequency_below_which_heat_is_carried_in_100_nm_grains_cm-1": {"50%": 81, "90%": 199}, "percent_of_heat_by_the_lowest_three_branches_in_100_nm_grains": 53, "lattice_thermal_diffusivity_mm2_per_s": 4.0, "isochoric_heat_capacity_MJ_per_m3_K": 3.46, "heat_carriers": {"median_free_path_nm": 39, "median_speed_km_per_s": 3.0, "median_lifetime_ps": 12, "percent_of_heat_capacity_that_carries_half_the_heat": 1.9}, "frequency_below_which_heat_is_carried_cm-1": {"50%": 68, "90%": 171}, "percent_of_heat_by_frequency_cm-1": {"0 to 25": 9, "25 to 50": 27, "50 to 75": 22, "75 to 100": 16, "100 to 125": 10, "125 to 150": 3, "150 to 175": 4, "175 to 200": 3, "200 to 225": 2, "over 225": 5}, "percent_of_heat_by_branch": {"1": 26, "2": 21, "3": 15, "4": 9, "5": 6, "6": 3, "7 to 60": 19}, "modes_that_carry_the_most_heat": [{"branch": 3, "at": "q = (1/11, 0, 0)", "equivalent_wavevectors": 2, "frequency_cm-1": 36, "speed_km_per_s": 5.2, "lifetime_ps": 56, "percent_of_heat": 2.2}, {"branch": 1, "at": "q = (1/11, 0, −1/3)", "equivalent_wavevectors": 2, "frequency_cm-1": 17, "speed_km_per_s": 3.0, "lifetime_ps": 110, "percent_of_heat": 1.9}, {"branch": 4, "at": "q = (0, 0, 1/3)", "equivalent_wavevectors": 2, "frequency_cm-1": 50, "speed_km_per_s": 4.3, "lifetime_ps": 34, "percent_of_heat": 1.5}, {"branch": 2, "at": "q = (0, 1/9, 0)", "equivalent_wavevectors": 2, "frequency_cm-1": 16, "speed_km_per_s": 2.2, "lifetime_ps": 220, "percent_of_heat": 1.5}, {"branch": 3, "at": "q = (1/11, 1/9, 0)", "equivalent_wavevectors": 4, "frequency_cm-1": 55, "speed_km_per_s": 5.2, "lifetime_ps": 20, "percent_of_heat": 1.4}, {"branch": 1, "at": "q = (1/11, 1/9, 0)", "equivalent_wavevectors": 4, "frequency_cm-1": 26, "speed_km_per_s": 3.2, "lifetime_ps": 50, "percent_of_heat": 1.4}, {"branch": 1, "at": "q = (0, 1/9, 1/3)", "equivalent_wavevectors": 4, "frequency_cm-1": 35, "speed_km_per_s": 2.8, "lifetime_ps": 51, "percent_of_heat": 1.4}, {"branch": 2, "at": "q = (1/11, 1/9, 0)", "equivalent_wavevectors": 4, "frequency_cm-1": 30, "speed_km_per_s": 3.6, "lifetime_ps": 38, "percent_of_heat": 1.3}], "heat_capacity_weighted_anharmonic_linewidth_percent_of_frequency": 1.9, "cubic_forces_at_classical_thermal_displacements_percent_of_harmonic": 23, "four_phonon_percent_of_heat_carrying_phonons_scattering": 14, "tunnelling_percent_of_conductivity": null}, "ground_state": {"method": "r²SCAN", "program": "dft", "energy_above_hull_meV_per_atom": 17, "magnetic_order": "antiferromagnetic"}, "notes_on_the_results": {"notes": ["The direction of the lowest principal value lies along b.", "The forces are those of the antiferromagnetic state that was calculated, at 0 K. Its spins then have less symmetry than the crystal, so the fit averages the force constants over their domains, and misses the harmonic forces by 2.0%. Heat that the spins carry is left out, and so is their scattering of phonons. That scattering would lower the lattice's part, above all where the spins are disordered. In our test at 300 K, MnF₂, MnO and MnTe, and NiO and Fe₂O₃ with a U, came out at 0.7 to 1.4 times their measured conductivities, but Cr₂O₃ at 3.4 times.", "The conductivity would be 17% higher without four-phonon scattering, and 2% lower in the relaxation-time approximation.", "Our own correction for the longest sound waves, which phono3py's mesh samples poorly, gives 9% of the conductivity.", "The grains' walls are taken to scatter every phonon. The conductivity in grains includes 0.66 W/(m K) of tunnelling, which was calculated again with the walls' scattering added to the modes' widths. The values by axis within one grain include tunnelling.", "Tunnelling isn't calculated again for the mean values without four-phonon scattering and with one isotope of each element, but is held at 0.65 W/(m K).", "By the fitted force constants, the lowest optical mode at Γ is 69 cm⁻¹, moving the atoms mostly along b, with 51% of its kinetic energy on Cu (21% on Cu4 and 21% on Cu5), 31% on Pt and 19% on O (11% on O3); and the lowest mode of the waves that double the cell, at q = (0, 0, 1/2), is 23 cm⁻¹, moving the atoms mostly along b, with 54% of its kinetic energy on Pt, 32% on Cu (18% on Cu3) and 14% on O. Under 40 cm⁻¹ the fit can be off by tens of cm⁻¹, and can hide a weak instability. A mode can be low because its atoms are heavy, so these shares needn't show which atom is held most loosely.", "A separate calculation of its harmonic spectrum, by frozen waves, found no imaginary mode at its own wavevectors.", "The remaining notes are on the crystal's structure and ground state.", "In its magnetic order, a distortion shifts atoms by up to 0.03 Å, which is averaged out in the structure that is given.", "The ground state's band edges weren't searched for again with spin–orbit coupling, so its gap with that may be too wide.", "Without a U, the gap in r²SCAN of a compound with moments on an open d shell can be several times too narrow."]}, "run_times": {"this_property": ["Drawing of randomly displaced supercells: 3 s on 4 vCPUs (Intel Xeon).", "r²SCAN single point, 38 runs (spin-polarised): from 2.1 min (200 atoms, 2×2×2 k-mesh) to 16 min (160 atoms, 20 k-points) on 16 vCPUs, summing to 4.2 h.", "r²SCAN single point, 2 runs (200 atoms, 32 k-points, spin-polarised): 5.1 to 7.7 min each on 32 vCPUs (AMD EPYC).", "PBEsol+U single point, 4 runs (40 atoms, spin-polarised): from 22 s (24 k-points) to 63 s (96 k-points) on 16 vCPUs, summing to 2.5 min.", "PBEsol+U search for the lowest filling of the orbitals (40 atoms, 9 k-points, spin-polarised, light settings): 72 s on 4 vCPUs (Intel Xeon).", "PBEsol+U relaxation (40 atoms, 48 k-points, spin-polarised, 6 steps): 66 s on 16 vCPUs (Intel Xeon).", "PBEsol+U single point with band energies, 2 runs (40 atoms, 90 k-points, spin-polarised): 61 s (bands at 5 k-points) and 2.5 min (bands at 97 k-points) on 16 vCPUs (Intel Xeon).", "PBEsol+U DFPT permittivity and Born charges with their ground state (40 atoms, 90 k-points, further k-points of its own for the field's response, spin-polarised): 9.3 min on 16 vCPUs (Intel Xeon).", "phono3py and FourPhonon, phonon Boltzmann transport with three-phonon scattering and randomly sampled four-phonon processes, after a fit of force constants to given forces (20 atoms, 297 three-phonon q-points): 6.0 min on 16 vCPUs (Intel Xeon).", "Together these used 80 vCPU-hours."]}}